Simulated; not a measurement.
{"formula": "SrHfO3", "space_group": "Pnma", "property": "the gap and the moments in HISS, a hybrid with two range separations", "method": {"name": "a middle-range hybrid, starting from the crystal as relaxed in r²SCAN", "program": "dft", "run_in": "HISS", "in_general": "HISS has exact exchange only at middle range (Lucero et al., 2012). Spin–orbit coupling and zero-point motion are left out. Allowing for those, in our tests it usually beat HSE06 in main-group semiconductors above 1.5 eV (tetrahedral ones mostly within 0.3), copper and silver halides, and wide-gap ionic crystals, though there it stays too narrow. Narrower gaps were too wide, and transition-metal oxides' by up to 3 eV. The DFT code gives the levels and the moments, and our own scripts find the band edges among them.", "caveats": ["The authors of HISS fitted its three parameters partly to the band gaps of a small set of solids, and this crystal may have been among them."]}, "notes": ["The DFT code calculated the crystal as relaxed in r²SCAN, with no atom moved, in HISS, which has exact exchange only at middle range, on PBE: at most 36%, where two electrons are 0.8 Å apart, and none where they meet or are far apart."], "values": {"band_gap_by_HISS_in_eV": 6.71, "excess_of_the_least_direct_gap_over_the_band_gap_by_HISS_in_eV": 0.03}, "structure": {"cell": {"a": 5.798, "b": 8.164, "c": 5.768}, "sites": [["Sr", "4c", 0.0264, 0.25, 0.4943], ["Hf", "4a", 0, 0, 0], ["O", "4c", 0.4849, 0.25, 0.5694], ["O", "8d", 0.2176, 0.5365, 0.7175]], "relaxed_in": "r²SCAN", "starting_structure": "a calculated one from the Materials Project"}, "notes_on_the_results": {"notes": ["Band gap (HISS): 6.71 eV, indirect, from the zone-boundary point k = (0.5, 0, 0.5) to Γ. The least direct gap is 6.73 eV, at Γ. r²SCAN's own gap is 4.78 eV, and direct. Here k is in the reciprocal axes of the conventional cell."]}, "run_times": {"this_calculation": ["HISS single point with band energies (20 atoms, 24 k-points, bands at 5 k-points): 2.0 min on 16 vCPUs (AMD EPYC)."]}}